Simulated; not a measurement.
{"formula": "Ti2Co2Ni", "space_group": "Cmcm", "property": "relaxed structure and formation energy", "method": {"name": "r²SCAN", "program": "dft", "known_error": "On magnetic metals in our tests, it missed measured formation enthalpies by 0.08 eV per atom and volumes by 2% on average. Its competing phases and elements may have used any of our builds. Put on one zero, their energies agreed within 0.13 meV per atom in nine of ten, but about one magnetic run in fifty ended in another state."}, "notes": ["A learned potential took the relaxation's first steps, and DFT finished it. No distortion of lower symmetry was looked for, except any that an order of spins or orbitals brings, so the crystal may be unstable against one.", "The hull is built from a list of measured and predicted phases of these elements, in the same method. Most of those were relaxed by a learned potential and then loosely by DFT, which in a few left the potential's cell as it was.", "In our tests the cohesive energies of 22 transition metals missed by 0.4 eV per atom on average, and a compound carries its elements' errors in proportion.", "The states at the Fermi level are averaged over about 0.1 eV.", "A label such as Ti1 counts that element's sites, in the structure's order.", "The formation energy is relative to ω-Ti (lower in r²SCAN than its usual form), ferromagnetic fcc Co (lower in r²SCAN than its usual form) and ferromagnetic fcc Ni.", "Our list of phases has no other structure of this formula, so none was compared.", "r²SCAN puts the magnetic metals Cr, Fe and Co too low in energy beside many of their compounds, so one that has been made can seem unstable, most of all where that element is among its competing phases. In our tests, the formation energies of CoSb, Co₂P, Zr₂Co, HfCo₂, FeGe, FeSi and Cr₃Si lay about 0.1 to 0.2 eV per atom above measured ones, but those of Pt's alloys with Cr or Fe (CrPt₃, FePt, FePt₃ and Fe₃Pt) lay about as far below.", "r²SCAN can give a metal moments that are too large, or that the real one lacks, and can choose the wrong order."], "values": {"formation_energy_eV_per_atom": -0.302, "energy_above_hull_meV_per_atom": 94, "cohesive_energy_eV_per_atom": 5.0, "band_gap_eV": 0.0, "states_at_fermi_level_per_eV_per_atom": 0.57, "unenhanced_sommerfeld_coefficient_mJ_per_K2_per_mol_of_atoms": 1.33, "density_g_per_cm3": 7.08, "volume_Å3_per_atom": 12.77, "magnetic_order": "ferrimagnetic", "kind_of_order_is_decided_in_this_method": true, "net_moment_μB_per_formula_unit": 0.32, "dimensions_of_bonding": 3, "is_polar": false, "nearest_neighbours_Å": {"Ti–Co": 2.44, "Ti–Ni": 2.51}, "neighbours": {"Ti1": "2 Ni at 2.51 Å, 6 Co (4 at 2.54 and 2 at 2.64 Å) and 6 Ti (2 at 2.94 and 4 at 3.01 Å)", "Ti2": "6 Co (2 at 2.44, 2 at 2.62 and 2 at 2.81 Å), 4 Ni at 2.55 Å and 4 Ti at 3.01 Å", "Co1": "4 Ti (2 at 2.44 and 2 at 2.81 Å), 4 Co at 2.54 Å and 4 Ni (2 at 2.60 and 2 at 2.94 Å)", "Co2": "8 Ti (4 at 2.54, 2 at 2.62 and 2 at 2.64 Å), 2 Ni at 2.83 Å and 4 Co (2 at 3.01 and 2 at 3.02 Å)", "Ni": "6 Ti (2 at 2.51 and 4 at 2.55 Å) and 6 Co (2 at 2.60, 2 at 2.83 and 2 at 2.94 Å)"}, "shortest_distances_of_other_pairs_Å": {"Ni–Ni": 3.01}, "lowest_mixture_of_other_formulas": [{"formula": "TiCo", "space_group": "Pm-3m", "share_of_atoms": 0.667, "formation_energy_eV_per_atom": -0.408, "structure_is_from": "the Materials Project"}, {"formula": "TiNi3", "space_group": "P6_3/mmc", "share_of_atoms": 0.267, "formation_energy_eV_per_atom": -0.465, "structure_is_from": "the Materials Project"}, {"formula": "Co", "share_of_atoms": 0.067}], "energy_above_that_mixture_meV_per_atom": 94}, "structure": {"cell": {"a": 3.011, "b": 20.699, "c": 4.099}, "sites": [["Ti", "4c", 0, 0.0509, 0.25], ["Ti", "4c", 0, 0.8427, 0.25], ["Co", "4c", 0, 0.2502, 0.25], ["Co", "4c", 0, 0.4464, 0.25], ["Ni", "4c", 0, 0.6477, 0.25]], "relaxed_in": "r²SCAN", "before_relaxation": {"source": "a calculated one from the Alexandria database", "space_group": "Cmcm", "cell": {"a": 3.303, "b": 19.64, "c": 3.913}, "sites": [["Ti", "4c", 0, 0.0533, 0.25], ["Ti", "4c", 0, 0.8343, 0.25], ["Co", "4c", 0, 0.2486, 0.25], ["Co", "4c", 0, 0.4491, 0.25], ["Ni", "4c", 0, 0.6498, 0.25]]}}, "run_times": {"relaxation_and_ground_state": ["The learned potential PET-OMat, first guess at the structure, which DFT may not use (10 atoms): 14 s on 4 vCPUs (AMD EPYC).", "r²SCAN single point, 2 runs (10 atoms, spin-polarised): 64 s (80 k-points) and 89 s (400 k-points, light settings) on 4 vCPUs.", "r²SCAN single point, 2 runs (spin-polarised, light settings): 48 s (10 atoms, 450 k-points) and 67 s (20 atoms, 240 k-points) on 16 vCPUs (Intel Xeon).", "r²SCAN relaxation, 5 runs (10 atoms, spin-polarised): from 18 s (384 k-points, 5 steps) to 1.8 min (384 k-points, 10 steps) on 16 vCPUs (Intel Xeon), summing to 3.4 min.", "r²SCAN single point, 4 runs (10 atoms, light settings): from 17 s (450 k-points) to 1.8 min (400 k-points, spin-polarised) on 4 vCPUs (AMD EPYC), summing to 4.9 min.", "r²SCAN single point, 24 runs (spin-polarised): from 7 s (10 atoms, 450 k-points, light settings) to 1.9 min (20 atoms, 240 k-points, light settings) on 16 vCPUs, summing to 16 min.", "r²SCAN single point with band energies (10 atoms, 800 k-points, bands at 373 k-points, spin-polarised): 68 s on 16 vCPUs (Intel Xeon).", "Together these used 6.6 vCPU-hours."]}}